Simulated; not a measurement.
{"formula": "Sc6Zr2Ag", "space_group": "P-62m", "property": "relaxed structure and formation energy", "method": {"name": "r²SCAN", "program": "dft", "known_error": "On alloys and other crystals with few anions or none in our tests, it missed measured formation enthalpies by 0.05 eV per atom and volumes by 1.5% on average. Its competing phases and elements may have used any of our builds. Put on one zero, their energies agreed within 0.13 meV per atom in nine of ten, but about one magnetic run in fifty ended in another state."}, "notes": ["A learned potential took the relaxation's first steps, and DFT finished it. No distortion of lower symmetry was looked for, except any that an order of spins or orbitals brings, so the crystal may be unstable against one.", "The hull is built from a list of measured and predicted phases of these elements, in the same method. Most of those were relaxed by a learned potential and then loosely by DFT, which in a few left the potential's cell as it was.", "In our tests the cohesive energies of 22 transition metals missed by 0.4 eV per atom on average, and a compound carries its elements' errors in proportion.", "The states at the Fermi level are averaged over about 0.1 eV.", "A label such as Sc1 counts that element's sites, in the structure's order.", "The formation energy is relative to hcp Sc (ferromagnetic in r²SCAN, unlike the real metal; the moments lower that metal by about 40 meV per Sc atom), ω-Zr (lower in r²SCAN than its usual form) and fcc Ag.", "Our list of phases has no other structure of this formula, so none was compared."], "caution": "Some of these results are doubtful; see the notes after them.", "structure": {"cell": {"a": 8.54, "c": 3.316}, "sites": [["Sc", "3f", 0.2758, 0, 0], ["Sc", "3g", 0.6174, 0, 0.5], ["Zr", "2c", "1/3", "2/3", 0], ["Ag", "1b", 0, 0, 0.5]], "relaxed_in": "r²SCAN", "before_relaxation": {"source": "a calculated one from the Alexandria database", "space_group": "P-62m", "cell": {"a": 8.528, "c": 3.3}, "sites": [["Sc", "3f", 0.2806, 0, 0], ["Sc", "3g", 0.619, 0, 0.5], ["Zr", "2c", "1/3", "2/3", 0], ["Ag", "1b", 0, 0, 0.5]]}}, "values": {"formation_energy_eV_per_atom": -0.044, "energy_above_hull_meV_per_atom": 26, "cohesive_energy_eV_per_atom": 4.31, "band_gap_eV": 0.0, "states_at_fermi_level_per_eV_per_atom": 0.88, "unenhanced_sommerfeld_coefficient_mJ_per_K2_per_mol_of_atoms": 2.07, "density_g_per_cm3": 4.44, "volume_Å3_per_atom": 23.27, "magnetic_order": "ferromagnetic", "kind_of_order_is_decided_in_this_method": true, "net_moment_μB_per_formula_unit": 1.38, "dimensions_of_bonding": 3, "is_polar": false, "nearest_neighbours_Å": {"Sc–Ag": 2.88, "Sc–Zr": 3.12}, "neighbours": {"Sc1": "2 Ag at 2.88 Å, 2 Zr at 3.12 Å and 8 Sc (2 at 3.32 and 6 at 3.36 Å) [anticuboctahedron]", "Sc2": "4 Zr at 3.14 Å, 1 Ag at 3.27 Å and 8 Sc (2 at 3.32 and 6 at 3.36 Å)", "Zr": "9 Sc (3 at 3.12 and 6 at 3.14 Å) and 2 Zr at 3.32 Å", "Ag": "9 Sc (6 at 2.88 and 3 at 3.27 Å) and 2 Ag at 3.32 Å"}, "lowest_mixture_of_other_formulas": [{"formula": "Sc", "share_of_atoms": 0.417}, {"formula": "Sc2Ag", "space_group": "Fd-3m", "share_of_atoms": 0.333, "formation_energy_eV_per_atom": -0.195, "structure_is_from": "Alexandria"}, {"formula": "ScZr8", "space_group": "P6/mmm", "share_of_atoms": 0.25, "formation_energy_eV_per_atom": -0.02, "structure_is_by_analogy": true}], "energy_above_that_mixture_meV_per_atom": 26}, "notes_on_the_results": {"notes": ["DFT often gives a metal weak moments that the real one lacks, so this one's may not be real."]}, "run_times": {"relaxation_and_ground_state": ["The learned potential PET-MAD, first guess at the structure, which DFT may not use (9 atoms): 17 s on 4 vCPUs (AMD EPYC).", "r²SCAN single point, 8 runs: from 14 s (9 atoms, 176 k-points, light settings) to 1.9 min (18 atoms, 96 k-points, spin-polarised, light settings) on 4 vCPUs (Intel Xeon), summing to 7.8 min.", "r²SCAN single point, 7 runs (spin-polarised): from 20 s (36 atoms, 48 k-points, light settings) to 63 s (18 atoms, 270 k-points) on 16 vCPUs (AMD EPYC), summing to 4.0 min.", "r²SCAN relaxation, 2 runs (spin-polarised, 4 steps): 14 s (9 atoms, 275 k-points) and 1.9 min (18 atoms, 270 k-points) on 16 vCPUs (AMD EPYC).", "r²SCAN single point with band energies (9 atoms, 540 k-points, bands at 118 k-points, spin-polarised): 20 s on 16 vCPUs (AMD EPYC).", "Together these used 2.3 vCPU-hours."]}}